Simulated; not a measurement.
{"formula": "Ni2Rh2Zn", "space_group": "C2/m", "property": "magnetic ground state among collinear orders", "method": {"name": "r²SCAN", "program": "dft", "known_error": "On metals of V to Ni other than oxides and halides in our tests, it told rightly whether a magnet has a net moment or is an antiferromagnet in 82 of 96, made strong magnets' net moments 14% too large on average, and gave moments to 13 of 22 that have no magnetic order. Its competing phases and elements may have used any of our builds. Put on one zero, their energies agreed within 0.13 meV per atom in nine of ten, but about one magnetic run in fifty ended in another state."}, "notes": ["The moments are spins alone, and a site's is that within a sphere whose radius is about 0.4 of its atom's shortest bond.", "Moments that are too large can reverse the polarisation's sign, as they do in iron.", "In our tests r²SCAN made most magnetic metals' net moments too large, a few by over half. A weak moment can be several times too large, and even a large one may not be real."], "caution": "Some of these results are doubtful; see the notes after them.", "structure": {"cell": {"a": 8.098, "b": 3.687, "c": 5.784, "beta": 133.79}, "sites": [["Ni", "4i", 0.1976, 0, 0.5965], ["Rh", "4i", 0.405, 0, 0.2064], ["Zn", "2a", 0, 0, 0]], "relaxed_in": "r²SCAN", "starting_structure": "a calculated one from the Alexandria database"}, "values": {"magnetic_order": "ferromagnetic", "kind_of_order_is_decided_in_this_method": true, "net_moment_μB_per_formula_unit": 2.43, "magnetisation_T": 0.46, "site_moments_μB": {"Ni": 0.79, "Rh": 0.53}, "spin_polarisation_at_fermi_level_percent": -33, "list_of_orders": [{"order": "parallel spins", "energy_meV_per_magnetic_atom": 0}, {"order": "spins opposed in none of the Ni–Ni pairs at 2.56 Å, none at 2.58 Å, all of the Ni–Rh pairs at 2.66 Å and all of the Ni–Ni pairs at 3.76 Å (0.3 μB on Rh)", "energy_meV_per_magnetic_atom": 23}, {"order": "spins opposed in all of the Ni–Ni pairs at 2.56 Å, none at 2.58 Å and none at 3.76 Å (0.6 μB on Ni and 0.1 μB on Rh)", "energy_meV_per_magnetic_atom": 29}]}, "ground_state": {"method": "r²SCAN", "program": "dft", "energy_above_hull_meV_per_atom": 66}, "notes_on_the_results": {"notes": ["By their coarse meshes of k-points, the list's energies can be several meV off.", "The polarisation is averaged over about 0.1 eV, and is negative since it favours the minority spin.", "This is the lowest state found from 26 collinear starts. The list's distances and energies, per Ni or Rh atom, are from rougher runs with fewer k-points, on the structure relaxed from parallel spins. With the two compared states relaxed and with the full k-points, the best other state lies 21 meV per Ni or Rh atom higher. The list leaves out further states, from +39 up."]}}